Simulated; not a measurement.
{"formula": "Y2MnRuSi2", "space_group": "P-4m2", "property": "plasma frequency and Fermi velocity", "method": {"name": "r²SCAN", "program": "The DFT code and BoltzTraP2 26.3.1", "known_error": "In our tests on 28 metals, its plasma frequencies missed the measured ones by 13% in the median and were mostly too high, most of all in the magnets Fe and FeSn, at 1.7 and 2.6 times the measured."}, "notes": ["BoltzTraP2 interpolated the bands from 175 irreducible k-points. The sums over the Fermi surface are at 300 K, without spin–orbit coupling. The plasma frequency is Drude's, unscreened. All electrons are taken to have one mean free path λ, which isn't calculated. Correlations that make electrons heavier are left out.", "These are the figures of the magnetic order that is given, and can change much with that order.", "The remaining notes are on the crystal's structure and ground state.", "r²SCAN can give a metal moments that are too large, or that the real one lacks, and can choose the wrong order."], "structure": {"cell": {"a": 3.99, "c": 7.138}, "sites": [["Y", "2g", 0, 0.5, 0.3344], ["Mn", "1a", 0, 0, 0], ["Ru", "1b", 0.5, 0.5, 0], ["Si", "2g", 0, 0.5, 0.7944]], "relaxed_in": "r²SCAN", "starting_structure": "a calculated one from the Open Quantum Materials Database"}, "values": {"plasma_frequency_eV": 2.8, "rms_fermi_velocity_1e5_m_per_s": 3.91, "resistivity_times_mean_free_path_1e-16_ohm_m2": 25.5, "lowest_plasma_frequency_eV": 2.47, "highest_plasma_frequency_eV": 2.95, "resistivity_times_mean_free_path_along_best_axis_1e-16_ohm_m2": 22.5, "resistivity_times_mean_free_path_along_worst_axis_1e-16_ohm_m2": 34.6, "spin_polarisation_of_current_percent": 15}, "ground_state": {"method": "r²SCAN", "program": "dft", "energy_above_hull_meV_per_atom": 7, "magnetic_order": "ferromagnetic"}, "notes_on_the_results": {"notes": ["The plasma frequency is 2.95 eV in the ab plane and 2.47 along c, with a root mean square of 2.80.", "The resistivity times λ is 22.5 × 10⁻¹⁶ Ω m² in the ab plane and 34.6 along c, with a harmonic mean of 25.5.", "The mean plasma frequency is 2.12 eV for the majority spin and 1.83 eV for the minority spin, which add in squares. In these sums the two spins have 0.22 and 0.15 states per eV and atom, with root-mean-square velocities of 3.84 and 4.00 × 10⁵ m/s. With one relaxation time, the current's spin polarisation is 15%, in favour of the majority spin."]}, "run_times": {"this_property": ["r²SCAN single point with band energies (6 atoms, 810 k-points, bands at 75 k-points, spin-polarised): 37 s on 4 vCPUs (AMD EPYC).", "r²SCAN single point with band energies, 2 runs (6 atoms, 810 k-points, spin-polarised): 15 s (bands at 175 k-points) and 19 s (bands at 320 k-points) on 16 vCPUs (AMD EPYC).", "BoltzTraP2, band interpolation and Boltzmann transport, 2 runs (6 atoms, 8 bands): 5 s (175 irreducible k-points) and 6 s (75 irreducible k-points) on 4 vCPUs (AMD EPYC).", "Together these used 12 vCPU-minutes."]}}